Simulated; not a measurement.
{"formula": "CaYCuSe3", "space_group": "Cmcm", "property": "Seebeck coefficient against doping and temperature", "of": {"carriers": "electrons"}, "method": {"name": "Boltzmann equation at a constant relaxation time, on HSE06's bands with spin–orbit coupling, as our own script fitted them to its levels and r²SCAN's", "program": "The DFT code and BoltzTraP2 26.3.1", "known_error": "In our only tests with gaps over 1 eV in r²SCAN, on three oxides and TiCoSb, whose gaps reach 2.2 eV, it fell short of all 14 measured coefficients, typically by a third. Our checks add no k-points between the lines that a note describes, so a value can occasionally be off by several times what they show, above all where many bands cross near an edge, as in a supercell."}, "notes": ["Each mass is that of one parabolic band with as many electrons and the same conductivity or Seebeck coefficient.", "The values without an axis are for grains of all orientations side by side.", "While one sign of carrier conducts, the coefficient depends on how the relaxation time changes with energy, and not on its length. The second set of values has scattering in proportion to the density of states, which in doped crystals missed measurements by more, nearly always falling short, and sometimes had the wrong sign.", "The highest power factor is sought among the dopings of 10¹⁷ to 10²¹ per cm³ that give the coefficient the carriers' own sign, and leave the Fermi level within 0.5 eV of the gap.", "Doping only moves the Fermi level in the static crystal's bands, which is crude at 10²¹ per cm³. Phonon drag and polarons are left out, and whether the crystal can be so doped or so heated isn't calculated.", "The remaining notes are on the crystal's structure and ground state.", "r²SCAN puts Cu's and Ag's filled d levels too high, so such a compound's gap is typically 0.6 to 1.1 eV too narrow, and can close."], "structure": {"cell": {"a": 3.994, "b": 13.166, "c": 10.63}, "sites": [["Ca", "4c", 0, 0.2432, 0.25], ["Y", "4a", 0, 0, 0], ["Cu", "4c", 0, 0.5245, 0.25], ["Se", "4c", 0, 0.9126, 0.25], ["Se", "8f", 0, 0.3579, 0.5735]], "relaxed_in": "r²SCAN", "starting_structure": "a calculated one, made by putting other elements into a structure from the Materials Project or the Crystallography Open Database and relaxing it with the learned potential PET-OMat"}, "values": {"net_doping_per_cm3": [1e+18, 1e+19, 1e+20, 1e+21], "seebeck_coefficient_microvolt_per_K": {"300 K": [-457, -262, -95, -25], "600 K": [-544, -346, -162, -48], "900 K": [-597, -399, -209, -69]}, "seebeck_coefficient_with_scattering_by_density_of_states_microvolt_per_K": {"300 K": [-418, -225, -67, -4], "600 K": [-500, -303, -122, -16], "900 K": [-547, -350, -160, -31]}, "seebeck_coefficient_by_axis_microvolt_per_K": {"a": {"300 K": [-455, -260, -94, -29], "600 K": [-543, -346, -163, -56], "900 K": [-599, -402, -213, -79]}, "b": {"300 K": [-469, -273, -101, -12], "600 K": [-552, -354, -165, -27], "900 K": [-597, -399, -205, -43]}, "c": {"300 K": [-452, -257, -90, null], "600 K": [-536, -339, -154, null], "900 K": [-587, -389, -199, null]}}, "conductivity_over_relaxation_time_1e18_per_ohm_m_s": {"300 K": [0.045, 0.45, 4.5, 38], "600 K": [0.045, 0.45, 4.4, 38], "900 K": [0.044, 0.44, 4.3, 37]}, "conductivity_over_relaxation_time_by_axis_1e18_per_ohm_m_s": {"a": {"300 K": [0.086, 0.86, 8.4, 76], "600 K": [0.084, 0.84, 8.3, 76], "900 K": [0.082, 0.82, 8.1, 75]}, "b": {"300 K": [0.024, 0.25, 2.7, 21], "600 K": [0.026, 0.26, 2.7, 20], "900 K": [0.026, 0.26, 2.6, 18]}, "c": {"300 K": [0.026, 0.26, 2.4, null], "600 K": [0.024, 0.24, 2.3, null], "900 K": [0.023, 0.23, 2.2, null]}}, "undoped_seebeck_coefficient_microvolt_per_K": {"900 K": -203}, "undoped_seebeck_coefficient_with_scattering_by_density_of_states_microvolt_per_K": {"900 K": -418}, "undoped_seebeck_coefficient_by_axis_microvolt_per_K": {"a": {"900 K": -569}, "b": {"900 K": -262}, "c": {"900 K": 417}}, "undoped_conductivity_over_relaxation_time_1e18_per_ohm_m_s": {"900 K": 8.7e-05}, "undoped_conductivity_over_relaxation_time_by_axis_1e18_per_ohm_m_s": {"a": {"900 K": 0.00013}, "b": {"900 K": 5e-05}, "c": {"900 K": 8.1e-05}}, "undoped_carriers_of_each_sign_per_cm3": {"900 K": 1200000000000000.0}, "fermi_level_above_the_conduction_band_bottom_eV": {"300 K": [-0.07, -0.01, 0.1, 0.45], "600 K": [-0.2, -0.08, 0.08, 0.44], "900 K": [-0.35, -0.17, 0.04, 0.42]}, "conductivity_mass_in_electron_masses": {"300 K": [0.62, 0.62, 0.62, 0.74], "600 K": [0.63, 0.63, 0.64, 0.75], "900 K": [0.64, 0.65, 0.65, 0.77]}, "seebeck_mass_in_electron_masses": {"300 K": [0.75, 0.75, 0.73, 0.83], "600 K": [0.74, 0.74, 0.73, 0.81], "900 K": [0.74, 0.74, 0.74, 0.79]}, "highest_power_factor_over_relaxation_time_1e10_W_per_m_K2_s": {"300 K": 4.3, "600 K": 12, "900 K": 22}, "doping_at_that_power_factor_per_cm3": {"300 K": 5e+19, "600 K": 2e+20, "900 K": 3e+20}, "seebeck_coefficient_at_that_power_factor_microvolt_per_K": {"300 K": -135, "600 K": -133, "900 K": -133}, "gap_of_these_bands_eV": 1.77}, "ground_state": {"method": "r²SCAN", "program": "dft", "energy_above_hull_meV_per_atom": 0, "magnetic_order": "none"}, "notes_on_the_results": {"notes": ["The bands are r²SCAN's, corrected by a fit to HSE06's own levels at 36 k-points. Near the edges the fit misses a point that is left out of it by about 4 meV, on average.", "The bands have a gap of 1.77 eV, against a gap of 1.26 eV in r²SCAN with spin–orbit coupling.", "Within 0.3 eV of their bottom, the conduction bands have minima at the zone-boundary point k = (0, 1, 0) (one valley). Here k is in the reciprocal axes of the conventional cell. Valleys with a barrier of under 15 meV between them count as one. Where two bands cross, the interpolation can make the crossing look like a valley.", "The sums count the calculated bands' states within 1.2 eV of the band edges, with BoltzTraP2's limit on the Fermi function's argument (fd._FD_XMAX) set to 60. For the second set, our script finds the mean squared velocity at each energy in bins of 0.005 meV, on up to eight randomly shifted k-meshes.", "BoltzTraP2 interpolated the bands from 262 k-points that symmetry leaves distinct, and misses further points near the edges by about 1 meV. The crystal's lattice planes lie up to 10.6 Å apart, so each k-point near a band edge was put on a line of 12 across the zone, at right angles to those planes. As a check, the sums were repeated with lines of half as many, and with a Fourier series that is smoother from one line to the next, each time with other random shifts. That changes the given tables of Seebeck coefficients and conductivities by 5% or less, with a coefficient's size taken as at least 86 μV/K and at most 500. Any that it changes by over 5%, or doesn't give, is null, as is an axis's coefficient wherever its conductivity is. So is any mass or power factor that rests on one, or itself changes by over 10%, or whose best doping isn't settled.", "The undoped values hang on the gap, and the coefficient above all on the assumption that electrons and holes have the same relaxation time. At 900 K they hold only for a perfect crystal, since a real one's defects can outnumber so few carriers. At 300 and 600 K so few carriers cross the gap that they aren't given."]}, "run_times": {"this_property": ["r²SCAN+SOC single point with band energies, 6 runs (12 atoms, 48 k-points): from 17 s (bands at 6 k-points) to 50 s (bands at 60 k-points) on 16 vCPUs (Intel Xeon), summing to 2.9 min.", "Gaussian-process model of a hybrid's correction to the bands, 3 runs: 1 to 2 s each on 4 vCPUs (AMD EPYC), summing to 4 s.", "HSE06+SOC single point with band energies, 3 runs (12 atoms, 12 k-points, light settings): from 1.7 min (bands at 12 k-points) to 3.0 min (bands at 9 k-points) on 16 vCPUs, summing to 6.8 min.", "r²SCAN+SOC single point with band energies, 3 runs (12 atoms, 48 k-points): from 62 s to 76 s (both of those: bands at 61 k-points) on 16 vCPUs (Intel Xeon), summing to 3.3 min.", "BoltzTraP2, band interpolation and Boltzmann transport, 3 runs (12 atoms, 9 bands): from 10 s (184 irreducible k-points) to 11 s (262 irreducible k-points) on 4 vCPUs (Intel Xeon), summing to 31 s.", "BoltzTraP2, band interpolation and search for valleys (12 atoms, 9 bands, 86 irreducible k-points): 3 s on 4 vCPUs (Intel Xeon).", "Together these used 3.5 vCPU-hours."]}}